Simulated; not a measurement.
{"formula": "Dy11In6Si4", "space_group": "I4/mmm", "property": "orbital make-up of the electronic states", "method": {"name": "r²SCAN, with Löwdin's projections of the states", "program": "our DFT code", "known_error": "In our tests on 61 crystals, our DFT code and VASP agreed within 0.05 eV on a centre and 1 point on a share nine times in ten, but another choice of orbitals often changes a share by 10 to 60% of itself, and typically moves a centre by 0.1 eV, or by 0.3 for an early metal's d and 0.7 for a metal's p."}, "notes": ["Our DFT code projects the states on free atoms' orbitals, made orthogonal by Löwdin's method, and our own script averages over energy, so counts and shares are approximate.", "A shell's centre is the mean energy of the middle 80% of its filled states, over all its element's atoms, and its marks are the means around their 10% and 90% points. Its count includes its share of the bonds, so a formally empty shell has one too.", "Energies are from the Fermi level, and states are counted down to −17 eV. A shell may have gaps between its marks, so its centre is a mean and needn't be a level. Weight in a distant band can pull a mark far out, and the centre too.", "Densities of states are of both spins, and are converged to about 5%, except beside narrow peaks and in dips. Those at the Fermi level are averaged over about 0.1 eV, so beside a steep edge they take in its tail.", "The rest of the states lies in shells that aren't named, such as most elements' outer s, or in no orbital, as between the atoms. Most metals' empty p shells aren't projected on, so their neighbours' counts and shares take in part of that weight.", "The d shell of Dy is wide enough to take in part of the neighbours' states, so its weight in the filled states and at the Fermi level can be too high.", "These states are calculated without spin–orbit coupling, which would split In 5p.", "The remaining notes are on the crystal's structure and ground state.", "Dy is calculated as trivalent, with its 4f electrons held in the core, so their moment and levels are left out. Its PAW file is pslibrary's, regenerated with an added f projector that was set by agreement with VASP."], "values": {"filled_shells": {"Dy 5d": {"electrons_per_atom": 2.0, "centre_eV": -1.82, "lower_mark_eV": -5.9, "upper_mark_eV": -0.3}, "In 5s": {"electrons_per_atom": 1.1, "centre_eV": -5.54, "lower_mark_eV": -7.6, "upper_mark_eV": -2.2}, "In 5p": {"electrons_per_atom": 2.3, "centre_eV": -1.95, "lower_mark_eV": -5.7, "upper_mark_eV": -0.3}, "Si 3p": {"electrons_per_atom": 3.1, "centre_eV": -1.94, "lower_mark_eV": -3.4, "upper_mark_eV": -0.8}}, "states_at_the_fermi_level_per_eV_per_atom": 0.45, "mean_states_per_eV_per_atom_in_ranges_from_the_fermi_level": {"−1.5 to 0 eV": 0.77, "−0.3 to 0 eV": 0.61, "0 to 0.3 eV": 0.44, "0 to 1.5 eV": 0.56}, "shares_at_the_fermi_level_percent": {"Dy 5d": 62, "In 5p": 27, "Si 3p": 6, "In 5s": 2, "the rest": 4}, "states_at_the_fermi_level_per_eV_per_atom_of_its_element": {"Dy 5d": 0.53, "In 5s": 0.024, "In 5p": 0.43, "Si 3p": 0.14}}, "structure": {"cell": {"a": 11.438, "c": 16.156}, "sites": [["Dy", "4e", 0, 0, 0.3317], ["Dy", "8h", 0.1675, 0.1675, 0], ["Dy", "16n", 0, 0.2504, 0.1864], ["Dy", "16n", 0, 0.3469, 0.3996], ["In", "8h", 0.3716, 0.3716, 0], ["In", "16m", 0.2062, 0.2062, 0.3295], ["Si", "4d", 0, 0.5, 0.25], ["Si", "4e", 0, 0, 0.1219], ["Si", "8i", 0.3463, 0, 0]], "relaxed_in": "r²SCAN", "starting_structure": "a calculated one from the Materials Project"}, "ground_state": {"method": "r²SCAN", "program": "our DFT code", "energy_above_hull_meV_per_atom": 0, "magnetic_order_without_4f_moments": "none"}, "notes_on_the_results": {"notes": ["Within 1.5 eV of the Fermi level the density of states, per eV and atom and averaged over about 0.1 eV, is highest (1.08) at −0.95 eV. It stays above half of that from −2.28 to −0.08 eV, which reaches beyond those 1.5 eV. Within 1.5 eV of the Fermi level it is lowest (0.42) at +0.05 eV."]}, "run_times": {"this_property": ["Our DFT code, r²SCAN single point with density of states (42 atoms, 5×5×5 k-mesh, 8×8×8 k-mesh for the density of states): 4.1 min on 16 vCPUs (AMD EPYC)."]}}